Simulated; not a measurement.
{"formula": "Nb3Br8", "space_group": "P-3m1", "property": "Bader charges", "method": {"name": "r²SCAN+rVV10, with Bader's analysis of the density", "program": "our DFT code", "known_error": "In our tests on over 100 crystals, our DFT code's and VASP's mean charges of an element differed by 0.01 e in the median, and by about 0.3 e at most, in perchlorates, where our DFT code's match a calculation with all the electrons."}, "notes": ["Sites are numbered by element in the order of the structure's list, and are given only where an element's atoms differ by 0.05 e or more.", "A Bader charge is not an oxidation state: in a salt it's usually smaller, and in an alloy it also counts how the atoms share the space.", "Our own script averages the atoms' charges, and gives any maximum of the density on a bond between two like atoms of a non-metal or metalloid to those atoms.", "The remaining notes are on the crystal's structure and ground state.", "r²SCAN+rVV10 can choose the wrong magnetic order, or give one to a crystal that really has none."], "caution": "The crystal's structure or ground state is in some doubt; see the notes after the results.", "values": {"mean_charges_e": {"Nb": 1.44, "Br": -0.54}, "charges_of_unlike_sites_e": {"Br1": -0.48, "Br2": -0.59, "Br3": -0.57, "Br4": -0.51}, "mean_basin_volumes_Å3": {"Nb": 14.3, "Br": 30.1}}, "structure": {"cell": {"a": 7.09, "c": 13.031}, "sites": [["Nb", "6i", 0.4679, 0.5321, 0.246], ["Br", "2d", "1/3", "2/3", 0.0942], ["Br", "2d", "1/3", "2/3", 0.646], ["Br", "6i", 0.1633, 0.8367, 0.8637], ["Br", "6i", 0.1673, 0.8327, 0.381]], "relaxed_in": "r²SCAN+rVV10", "starting_structure": "a calculated one from the Materials Cloud three-dimensional crystals database, as copied in the data set Massive Atomic Diversity"}, "ground_state": {"method": "r²SCAN+rVV10", "program": "our DFT code", "energy_above_hull_meV_per_atom": 0, "magnetic_order": "antiferromagnetic", "kind_of_order_is_decided_in_this_method": false}, "notes_on_the_results": {"notes": ["The remaining notes are on the crystal's structure and ground state.", "The magnetic order is undecided, since the lowest states are too close to rank with confidence.", "The gap depends on the order: in r²SCAN+rVV10 and on the same k-points, another state, with a net moment of 1.0 μB per formula unit, has a gap that is 0.15 eV narrower.", "Where a spin is spread over several atoms, as here, the gap in r²SCAN+rVV10 was typically about half of HSE06's in our tests."]}, "run_times": {"this_property": ["Our DFT code, r²SCAN+rVV10 single point with Bader charges (22 atoms, 81 k-points, spin-polarised): 62 s on 16 vCPUs (AMD EPYC)."]}}